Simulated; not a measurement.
{"formula": "NaBC6H3F5", "space_group": "P2_1", "property": "one free layer's structure and bands, and the energy to peel it off the crystal", "method": {"name": "r²SCAN+rVV10, with HSE06 for the gap that is marked so", "program": "dft", "known_error": "In our tests its exfoliation energies lay within the wide scatter of measurements for three crystals and 35% under the one measurement for a fourth, the gaps of 11 monolayers were on average a fifth narrower than tunnelling spectra give on a substrate (which itself narrows them), and the ionisation energies of three dichalcogenides were within 0.15 eV of the usual values on a substrate, so that with the narrow gaps their affinities came out 0.4 to 0.6 eV too large, while wide-gap BN's ionisation energy was 1.5 eV too small. Those tests were all without HSE06."}, "notes": ["X lies along the layer's a, and Y along its b.", "The layer's values leave out spin–orbit coupling.", "The shortest contact between the crystal's layers is F–F.", "The layer was relaxed with about 14 Å of vacuum between its images, keeping its symmetry, and wasn't tested for distortions or unstable vibrations. Its cell is converged to about 0.3% by its stress, with any steps made between relaxations in fixed cells.", "The space group and the ground state are the bulk crystal's, as are the sizes of the errors in the later notes, though their warnings about the method hold for the layer too.", "The remaining notes are on the crystal's structure and ground state.", "The gap in r²SCAN+rVV10 is typically 20 to 30% too narrow, by our tests."], "caution": "Some of these results are doubtful; see the notes after them.", "structure": {"free_layer": {"layer_group_in_its_standard_setting": "p2_111", "cell": {"a": 4.46, "b": 6.18, "gamma": 90.0}, "columns": ["element", "x", "y", "height_Å"], "atoms": [["Na", 0.7021, 0.0357, -1.114], ["Na", 0.2979, 0.5356, 1.114], ["B", 0.2028, 0.7688, -1.19], ["B", 0.7972, 0.2688, 1.19], ["C", 0.9447, 0.3729, -4.733], ["C", 0.8139, 0.5733, -4.502], ["C", 0.1632, 0.2984, -3.858], ["C", 0.9034, 0.6911, -3.393], ["C", 0.2412, 0.4242, -2.763], ["C", 0.1164, 0.6241, -2.473], ["C", 0.8836, 0.1241, 2.473], ["C", 0.7588, 0.9242, 2.763], ["C", 0.0966, 0.1911, 3.393], ["C", 0.8368, 0.7984, 3.858], ["C", 0.1861, 0.0733, 4.502], ["C", 0.0553, 0.8729, 4.733], ["H", 0.2071, 0.9604, -1.491], ["H", 0.4478, 0.7164, -0.754], ["H", 0.0138, 0.747, -0.303], ["H", 0.9862, 0.247, 0.303], ["H", 0.5522, 0.2164, 0.754], ["H", 0.7929, 0.4604, 1.491], ["F", 0.8644, 0.2549, -5.78], ["F", 0.6047, 0.6482, -5.329], ["F", 0.2992, 0.1103, -4.096], ["F", 0.7658, 0.8849, -3.216], ["F", 0.4604, 0.3433, -1.951], ["F", 0.5396, 0.8433, 1.951], ["F", 0.2342, 0.3849, 3.216], ["F", 0.7008, 0.6103, 4.096], ["F", 0.3953, 0.1482, 5.329], ["F", 0.1356, 0.7549, 5.78]], "relaxed_in": "r²SCAN+rVV10"}, "bulk_crystal": {"cell": {"a": 4.5, "b": 6.14, "c": 12.531, "beta": 89.49}, "sites": [["Na", "2a", 0.2062, 0, 0.4115], ["B", "2a", 0.2924, 0.2337, 0.5954], ["C", "2a", 0.2518, 0.8872, 0.7214], ["C", "2a", 0.3204, 0.5354, 0.1425], ["C", "2a", 0.3299, 0.7601, 0.8084], ["C", "2a", 0.3765, 0.088, 0.6976], ["C", "2a", 0.4109, 0.6548, 0.23], ["C", "2a", 0.451, 0.3344, 0.1234], ["H", "2a", 0.0505, 0.1804, 0.5605], ["H", "2a", 0.2872, 0.4265, 0.6193], ["H", "2a", 0.4818, 0.212, 0.5246], ["F", "2a", 0.0331, 0.8066, 0.6577], ["F", "2a", 0.1119, 0.6101, 0.0774], ["F", "2a", 0.1947, 0.5712, 0.8284], ["F", "2a", 0.2746, 0.8501, 0.2444], ["F", "2a", 0.3685, 0.2152, 0.0404]], "relaxed_in": "r²SCAN+rVV10", "starting_structure": "a measured one from the Crystallography Open Database"}}, "values": {"exfoliation_energy_meV_per_Å2": 11.8, "exfoliation_energy_meV_per_atom": 10, "layer_band_gap_eV": 4.26, "layer_gap_is_direct": null, "layer_least_direct_gap_eV": 4.3, "layer_least_direct_gap_at": "Γ", "layer_band_gap_hse06_eV": 5.19, "layer_ionisation_energy_eV": 6.9, "layer_electron_affinity_eV": 2.64, "layer_magnetic_order": "none", "layer_thickness_between_outermost_nuclei_Å": 11.56, "layer_strain_when_freed_percent": {"least": -0.9, "greatest": 0.6}, "layer_spacing_in_the_crystal_Å": 12.53, "shortest_contact_between_layers_Å": 2.71}, "ground_state": {"method": "r²SCAN+rVV10", "program": "dft", "energy_above_hull_meV_per_atom": 727, "magnetic_order": "none"}, "notes_on_the_results": {"notes": ["The layer's gap comes out indirect, with its valence top at X and its conduction bottom at Γ, but by under 0.1 eV, too little for the method to settle.", "In HSE06, by the DFT code, at the same positions and without spin–orbit coupling, the layer's gap is 5.19 eV, direct or nearly so. The crystal's gap in HSE06 is 4.99 eV."]}, "run_times": {"this_property": ["r²SCAN+rVV10 single point, 5 runs (32 atoms): from 11 s to 15 s (both of those: 60 k-points) on 16 vCPUs (AMD EPYC), summing to 64 s.", "r²SCAN+rVV10 relaxation in a fixed cell, 5 runs (32 atoms, 20 k-points, cell with vacuum): from 19 s (5 steps) to 42 s (11 steps) on 16 vCPUs (AMD EPYC), summing to 2.6 min.", "r²SCAN+rVV10 single point with band energies, 2 runs (32 atoms, 20 k-points, cell with vacuum): 24 s (bands at 29 k-points) and 31 s (bands at 48 k-points) on 16 vCPUs (AMD EPYC).", "HSE06 single point with band energies (32 atoms, 15 k-points, bands at 4 k-points, cell with vacuum): 44 s on 32 vCPUs (AMD EPYC).", "HSE06 single point with band energies (32 atoms, 18 k-points, bands at 2 k-points): 29 s on 16 vCPUs (AMD EPYC).", "Together these used 1.8 vCPU-hours."]}}